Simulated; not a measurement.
{"formula": "Ca2Al(SO4)2ClF2·4H2O", "space_group": "I4/m", "property": "elastic stiffness", "method": {"name": "r²SCAN, from the stresses under strains of about 1% with the atoms relaxed, at 0 K", "program": "dft", "known_error": "In our tests of r²SCAN on semiconductors and insulators without moments, the bulk modulus was typically 6% from the measured one (167 crystals), and the shear modulus 4%, mostly too high (57)."}, "notes": ["The constants are the independent ones, in Voigt's notation, with x along a and y in the plane of a and b.", "The first three moduli are a polycrystal's, as Hill's means of Reuss's and Voigt's bounds, and they give the sound speeds and the Debye temperature. The hydrostatic bulk modulus is a single crystal's, in the limit of zero pressure. The minimum conductivity is Cahill's estimate of what vibrations alone would carry in the same solid fully disordered, at high temperature, and isn't the crystal's.", "An elastically stable crystal can still have unstable vibrations.", "The remaining notes are on the crystal's structure and ground state.", "The gap in r²SCAN is typically 20 to 30% too narrow, by our tests."], "structure": {"cell": {"a": 6.842, "c": 13.266}, "sites": [["Ca", "4e", 0, 0, 0.2997], ["Al", "2a", 0, 0, 0], ["H", "16i", 0.1062, 0.3371, 0.0601], ["S", "4d", 0, 0.5, 0.25], ["Cl", "2b", 0, 0, 0.5], ["O", "8h", 0.0502, 0.2759, 0], ["O", "16i", 0.067, 0.6631, 0.3148], ["F", "4e", 0, 0, 0.1323]], "relaxed_in": "r²SCAN", "starting_structure": "a measured one from the Crystallography Open Database"}, "values": {"bulk_modulus_GPa": 46.4, "shear_modulus_GPa": 24.7, "young_modulus_GPa": 63.0, "poisson_ratio": 0.27, "elastically_stable": true, "elastic_constants_GPa": {"C11": 90.9, "C12": 5.4, "C13": 24.3, "C33": 146, "C44": 16.8, "C66": 15.6, "C16": 6.0}, "density_g_per_cm3": 2.38, "hydrostatic_bulk_modulus_GPa": 44.3, "bulk_modulus_bounds_GPa": [44.3, 48.4], "shear_modulus_bounds_GPa": [21.4, 28.1], "universal_anisotropy_index": 1.7, "bulk_over_shear_modulus": 1.87, "young_moduli_along_x_y_z_GPa": [84.4, 84.4, 134], "linear_compressibilities_along_x_y_z_per_TPa": [9.45, 9.45, 3.7], "longitudinal_sound_speed_km_per_s": 5.78, "transverse_sound_speed_km_per_s": 3.23, "mean_sound_speed_km_per_s": 3.59, "debye_temperature_K": 479, "minimum_lattice_thermal_conductivity_W_per_m_K": 1.4}, "ground_state": {"method": "r²SCAN", "program": "dft", "energy_above_hull_meV_per_atom": 2, "magnetic_order": "none"}, "run_times": {"this_property": ["r²SCAN relaxation in a fixed cell for the elastic constants, 5 runs (28 atoms, 75 k-points): from 8 s (1 step) to 25 s (6 steps) on 16 vCPUs (AMD EPYC), summing to 97 s."]}}